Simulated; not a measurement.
{"formula": "W2MoAl", "space_group": "Ama2", "property": "optical response and colour of a metal", "method": {"name": "r²SCAN", "program": "dft", "known_error": "In our tests on 21 metals, its reflectance near 633 nm missed the measured one by 4 percentage points in the median, but by 19 to 28 in copper, TiN and AuAl₂, and in an earlier test by 38 in VN."}, "notes": ["The spectrum is that of independent particles, without local fields or spin–orbit coupling. The free electrons' damping isn't calculated, but taken as 0.1 eV. The transitions between bands are smeared by 0.1 eV, and their lifetimes, which would smooth peaks and dips, are left out.", "A reflectance is a flat surface's at normal incidence, and the colour is that of its mirror reflection in daylight. They and ε are means over polarisations. The film is free-standing and has that mean ε, and the sunlight is AM1.5G. The sphere is far smaller than the wavelength, and a value for a range is a mean over photon energy.", "The lowest plasmon is taken as the first energy at which ε₁ rises through zero with an ε₂ under 2, or under 5 if that zero is sharp. The strongest peak of energy loss can lie far higher. Over 8 eV ε₁ often grazes zero, so the plasmon can be many eV wide, and another zero could have counted. Its energy hasn't been tested against measurement."], "values": {"unscreened_plasma_energy_of_free_electrons_eV": 4.46, "least_unscreened_plasma_energy_over_polarisations_eV": 4.27, "polarisation_of_plasmon_and_onset": "none, as they are those of the mean ε", "lowest_plasmon_eV": 22.13, "interband_onset_eV": null, "reflectance_percent": {"450 nm": 55, "550 nm": 58, "633 nm": 57, "650 nm": 57}, "permittivity_at_633_nm": {"ε1": 8.1, "ε2": 31}, "interband_ε2": {"0.5 eV": 43, "0.75 eV": 46, "1 eV": 36, "1.25 eV": 39, "1.5 eV": 38, "2 eV": 31, "3 eV": 23, "5 eV": 17}, "colour_CIELAB": {"L*": 81, "a*": -1, "b*": 2, "C*": 2}, "sunlight_absorbed_by_an_opaque_piece_percent": 40, "daylight_through_a_10_nm_film_percent": 14, "width_of_hyperbolic_range_eV": 0.0, "absorption_of_a_small_sphere_in_water_um2_per_um3": {"400 to 700 nm": 9.1, "700 to 1350 nm": 3.6}, "mean_interband_ε2_from_800_to_2500_nm": 41}, "structure": {"cell": {"a": 4.984, "b": 7.004, "c": 7.004}, "sites": [["W", "4a", 0, 0, 0], ["W", "4b", 0.25, 0.1242, 0.373], ["Mo", "4b", 0.25, 0.3746, 0.1228], ["Al", "4b", 0.25, 0.2484, 0.7487]], "relaxed_in": "r²SCAN", "starting_structure": "a calculated one from the Open Quantum Materials Database"}, "ground_state": {"method": "r²SCAN", "program": "dft", "energy_above_hull_meV_per_atom": 17, "magnetic_order": "none"}, "notes_on_the_results": {"notes": ["The free electrons' plasma energy is 4.46 eV (4.3 along a, 4.6 along b and 4.5 along c). The mean ε₁ first rises through zero at 0.69 eV, but with an ε₂ of 51 that is too damped to count as a plasmon. The lowest zero that is sharp, or has little loss, is the plasmon at 22.13 eV.", "Up to 8 eV, the mean ε₂ of the transitions between bands has a local peak of 44 at 1.4 eV. It is already over 1 at 0.3 eV, the lowest energy that is looked at, so no onset is given. A clear window, in which it stays under 1 just above the plasmon, is looked for only where the plasmon lies under 5 eV.", "At 633 nm, depending on the polarisation, it reflects 56% along a, 58% along b and 58% along c, a contrast of 2 points.", "The absorption of a small sphere of it in water has no strong, clear peak between 0.5 and 5 eV, but rises to 31 μm² per μm³ by 5 eV. The sphere's plasmon needs ε₁ near −3.5 and a small ε₂.", "From 3.16 eV to 3.60 eV, ε₁ is negative for one polarisation and positive for another, and that is the widest of several such stretches. But to count as hyperbolic it has to be larger in size than ε₂ in both, and no such range is 0.05 eV wide. Within that stretch it comes nearest at 3.51 eV, where ε is −1.0 + 21i along a, 1.1 + 22i along b and 0.40 + 22i along c."]}, "run_times": {"this_property": ["r²SCAN single point with independent-particle optics (8 atoms, 432 k-points, 116 bands, k·p interpolation between the k-points): 89 s on 4 vCPUs (AMD EPYC)."]}}